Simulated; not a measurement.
{"formula": "Ba3ThSe7", "space_group": "Imm2", "property": "relaxed structure and ground state", "method": {"name": "PBEsol", "program": "dft", "in_general": "The crystal is relaxed with density functional theory in a plane-wave PAW code, using PBEsol, a GGA functional, with spin. DFT starts from a learned potential's guess (PET-MAD or PET-OMat) where that lies near the starting structure, and from the starting structure too where the guess goes far. A few collinear magnetic orders are tried wherever a moment survives, and the relaxation keeps the starting symmetry unless such an order lowers it. All this is at 0 K, for perfectly ordered crystals, without zero-point energy, spin–orbit coupling, a Hubbard U or long-range dispersion forces."}, "notes": ["Thorium has no stable isotope, so this crystal is radioactive."], "structure": {"cell": {"a": 5.767, "b": 12.367, "c": 9.426}, "sites": [["Ba", "2a", 0, 0, 0], ["Ba", "4d", 0, 0.2611, 0.2897], ["Th", "2b", 0, 0.5, 0.9059], ["Se", "2a", 0, 0, 0.3501], ["Se", "4c", 0.2929, 0, 0.6973], ["Se", "4d", 0, 0.2656, 0.9459], ["Se", "4d", 0, 0.4036, 0.611]], "relaxed_in": "PBEsol", "starting_structure": "a calculated one from the Materials Project", "before_relaxation": {"space_group": "Imm2", "cell": {"a": 5.867, "b": 12.618, "c": 9.625}, "sites": [["Ba", "2a", 0, 0, 0], ["Ba", "4d", 0, 0.2606, 0.2925], ["Th", "2b", 0, 0.5, 0.9085], ["Se", "2a", 0, 0, 0.35], ["Se", "4c", 0.2969, 0, 0.6985], ["Se", "4d", 0, 0.268, 0.9487], ["Se", "4d", 0, 0.4057, 0.614]]}}, "values": {"volume_Å3_per_atom": 30.56, "density_g_per_cm3": 5.91, "formation_energy_eV_per_atom": -1.661, "band_gap_eV": 0.78, "least_direct_gap_eV": 0.79, "magnetic_order": "none"}, "notes_on_the_results": {"notes": ["Relaxed Ba₃ThSe₇: space group Imm2, 11 atoms in the primitive cell, 30.56 Å³ per atom, 5.91 g/cm³", "Neighbours: Ba1 has 9 Se (4 at 3.29, 1 at 3.30 and 4 at 3.32 Å). Ba2 has 9 Se at 3.24 to 3.91 Å. Th has 8 Se at 2.92 to 3.02 Å. Se1 has 2 Th at 2.93 Å (159° apart) and 3 Ba (2 at 3.28 and 1 at 3.30 Å). Se2 has 1 Se at 2.39 Å, 1 Th at 3.00 Å and 3 Ba (2 at 3.30 and 1 at 3.32 Å). Se3 has 1 Th at 2.92 Å and 4 Ba (1 at 3.24, 2 at 3.25 and 1 at 3.32 Å). Se4 has 1 Se at 2.38 Å, 1 Th at 3.02 Å and 5 Ba (2 at 3.29, 1 at 3.50 and 2 at 3.91 Å).", "Formation energy: −1.661 eV per atom, from bcc Ba (space group Im-3m), fcc Th (space group Fm-3m) and trigonal Se (space group P3_121).", "Magnetism: no moments survive from a start with parallel spins.", "Band gap (PBEsol): 0.78 eV, indirect, from a point near k = (0.54, 0, 0) to the zone-boundary point k = (0.5, 0.5, 0). At their nearest, the two edges' k-points lie 0.26 Å⁻¹ apart. The least direct gap is 0.79 eV, at a point near k = (0.5, 0.06, 0). Here k is in the reciprocal axes of the conventional cell."]}, "run_times": {"this_calculation": ["PBEsol single point, 3 runs (11 atoms): from 11 s (32 k-points, spin-polarised) to 18 s (192 k-points) on 4 vCPUs (AMD EPYC), summing to 45 s.", "PBEsol relaxation (11 atoms, 72 k-points, 6 steps): 21 s on 4 vCPUs (AMD EPYC).", "PBEsol single point with band energies, 3 runs (11 atoms, 72 k-points): from 13 s (bands at 25 k-points) to 42 s (bands at 78 k-points) on 4 vCPUs, summing to 69 s.", "Together these used 9.0 vCPU-minutes."]}}